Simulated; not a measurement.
{"formula": "Ni14RhPt", "space_group": "Amm2", "property": "electric field gradients and quadrupole couplings", "method": {"name": "r²SCAN", "program": "our DFT code", "known_error": "These runs use our DFT code's usual PAW data, as the ground state did."}, "notes": ["The gradients are for atoms at rest. Vzz is the tensor's principal value of largest size. A coupling is the size of eQVzz/h, for the isotope's tabulated quadrupole moment Q (Stone, IAEA, INDC(NDS)-0833, 2021). A site's number counts its element's sites in the structure's order.", "Spin–orbit coupling is left out, which can move the gradients at and beside Pt. In our tests it moved some heavy elements' by next to nothing, and Bi's in Bi₂Se₃ by over half.", "We haven't compared a gradient at Pt with measurement, so the known error doesn't cover it.", "The gradients are those of the magnetic state, whose order, uneven filling of the orbitals or slight distortion can give a site a gradient or an asymmetry that the structure's symmetry forbids. Where it makes a site's atoms differ, the largest is given. An NQR line leaves out the hyperfine field of that order, which would split it.", "The remaining notes are on the crystal's structure and ground state.", "r²SCAN can give a metal moments that are too large, or that the real one lacks, and can choose the wrong order."], "caution": "Some of these results are doubtful; see the notes after them.", "structure": {"cell": {"a": 8.174, "b": 5.077, "c": 8.647}, "sites": [["Ni", "2a", 0, 0, -0.0004], ["Ni", "2a", 0, 0, 0.5], ["Ni", "4c", 0.244, 0, 0.1656], ["Ni", "4c", 0.2452, 0, 0.6666], ["Ni", "4d", 0, 0.2497, 0.7496], ["Ni", "4e", 0.5, 0.2494, 0.5864], ["Ni", "8f", 0.2419, 0.2484, 0.9194], ["Rh", "2b", 0.5, 0, 0.8378], ["Pt", "2b", 0.5, 0, 0.3374]], "relaxed_in": "r²SCAN", "starting_structure": "a calculated one from the Alexandria database"}, "values": {"sites": {"Ni1": {"Vzz_1e21_V_per_m2": 0.79, "asymmetry": 0.86, "isotope": "61Ni", "quadrupole_coupling_size_MHz": 3.08, "highest_NQR_line_MHz": 1.72}, "Ni2": {"Vzz_1e21_V_per_m2": -1.01, "asymmetry": 0.59, "isotope": "61Ni", "quadrupole_coupling_size_MHz": 3.94, "highest_NQR_line_MHz": 2.08}, "Ni3": {"Vzz_1e21_V_per_m2": -1.91, "asymmetry": 0.79, "isotope": "61Ni", "quadrupole_coupling_size_MHz": 7.47, "highest_NQR_line_MHz": 4.11}, "Ni4": {"Vzz_1e21_V_per_m2": -1.77, "asymmetry": 0.91, "isotope": "61Ni", "quadrupole_coupling_size_MHz": 6.95, "highest_NQR_line_MHz": 3.93}, "Ni5": {"Vzz_1e21_V_per_m2": 0.47, "asymmetry": 0.86, "isotope": "61Ni", "quadrupole_coupling_size_MHz": 1.82, "highest_NQR_line_MHz": 1.02}, "Ni6": {"Vzz_1e21_V_per_m2": -0.73, "asymmetry": 0.25, "isotope": "61Ni", "quadrupole_coupling_size_MHz": 2.87, "highest_NQR_line_MHz": 1.45}, "Ni7": {"Vzz_1e21_V_per_m2": 1.74, "asymmetry": 0.86, "isotope": "61Ni", "quadrupole_coupling_size_MHz": 6.83, "highest_NQR_line_MHz": 3.81}, "Rh": {"Vzz_1e21_V_per_m2": 1.77, "asymmetry": 0.56}, "Pt": {"Vzz_1e21_V_per_m2": -2.94, "asymmetry": 0.67, "Vzz_axis": "along b (towards a neighbouring Rh)"}}}, "ground_state": {"method": "r²SCAN", "program": "our DFT code", "energy_above_hull_meV_per_atom": 37, "magnetic_order": "ferromagnetic"}, "notes_on_the_results": {"notes": ["At Pt, a coarser mesh of k-points changes the gradient by 23%.", "By Löwdin's projections in our DFT code, Pt's d orbitals hold 9.00 electrons, and dxy + dx²−y² − (dxz + dyz)/2 − dz² is +0.08, with z along the axis of Vzz. These counts move charge from anions to cations, so they compare only between sites with like neighbours, and to about 0.03 electron. A positive imbalance makes Vzz more positive, but uneven p orbitals, which aren't counted, often outweigh it.", "The gradient at Pt is what is left of large parts that cancel.", "The gradient at Ni1, Ni2, Ni3, Ni4, Ni5, Ni6 and Ni7 is less sure than the known error says. In our repeats of gradients over 0.3 × 10²¹ V/m² that passed our other checks, our DFT code's and VASP's sizes differed by over a quarter at 17 of 48 sites of Ni, against 4% of the sites of most other elements.", "At Ni1, Ni2, Ni3, Ni4, Ni5, Ni6, Ni7 and Rh, a coarser mesh of k-points may change the gradient by up to a quarter, or by 0.04 × 10²¹ V/m² where it is small.", "Where the asymmetry is near 1, Vzz's sign and axis say little."]}, "run_times": {"this_property": ["Our DFT code, r²SCAN single point with electric field gradients (16 atoms, 1,024 k-points, spin-polarised): 9.2 min on 16 vCPUs (Intel Xeon).", "Our DFT code, r²SCAN single point with electric field gradients on a coarser k-mesh as a check, 3 runs (16 atoms, 500 k-points, spin-polarised): 1.8 to 2.2 min each on 16 vCPUs (Intel Xeon), summing to 5.9 min.", "Our DFT code, r²SCAN search for the lowest filling of the orbitals with electric field gradients on a coarser k-mesh as a check (16 atoms, 500 k-points, spin-polarised): 8.4 min on 16 vCPUs (Intel Xeon).", "Our DFT code, r²SCAN single point (16 atoms, 1,200 k-points, spin-polarised): 4.1 min on 16 vCPUs (AMD EPYC).", "Together these used 7.3 vCPU-hours."]}}